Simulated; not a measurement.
{"material": "amorphous Si₀.₈Ti₀.₂O₂ on Ge", "family": "amorphous insulators on silicon, germanium and other cubic channels", "design": {"channel": "Ge", "host": "Si", "guest": "Ti", "share": 0.2, "nitrogen": 0}, "what": "one cell of amorphous Si₀.₈Ti₀.₂O₂", "formula": "Ti8O80Si32", "method": "Quenched from the melt with the learned potential PET-MAD, which also gave the vibrations, and relaxed with its cell in r²SCAN (our DFT code). The gap with vibrations is from one snapshot, so its difference from the gap at rest is noisy. A gap is at Γ. It passes over one filled level for every 20 anions, and up to as many empty ones that are spread over fewer than ten atoms. The optical permittivity is from r²SCAN in VASP.", "check_against_measurements": {"summary": "This method failed its check, against internal photoemission from one group on 12 channels and photoemission from seven groups on silicon. Between channels, a change in the insulator's conduction edge over the channel's valence edge was 0.68 eV off (root mean square), where 0.5 was allowed and predicting no change gives 0.70. A change of insulator was 0.69 eV off for electrons, against 0.64, and 0.87 for holes, against 0.92. Without silica, both were about twice as far off as predicting no change. Against internal photoemission, the conduction edges of insulators other than silica lay 0.5 eV too low on silicon, on average, and 0.5 eV too high on germanium. Barriers for holes were 0.7 eV too high on average, and Al₂O₃'s and HfO₂'s on silicon 0.9 to 2.3 eV too high. Nine of the alloy channels weren't compared, SiGe among them. The channel's gap, which the barrier for electrons subtracts, is unchecked, as are the density, the permittivity and the bonds.", "properties": {}}, "caveats": ["By our own rule, a cell is partly crystallised if its cations' strongest Bragg peak is over half a perfect crystal's. Glassy ones have 0.15 to 0.4 of it, and some lie between.", "The hybrid's gaps of these glasses can miss those of real films by about 2 eV either way. Silica's is 9.9 eV against a measured 8.9 (Afanas'ev and Stesmans, 2000)."], "quench_ps": 13.8, "partly_crystallised": false, "density_g_cm3": 2.397, "optical_permittivity_zz": 2.529, "gap_ev": {"r2scan": 4.2, "hse06": 5.522, "dielectric_dependent_pbe0": 7.831, "dielectric_dependent_pbe0_with_vibrations": 7.417}, "cations": {"Si": {"anions_around": 4.031, "median_bond_angstrom": 1.622}, "Ti": {"anions_around": 4.125, "median_bond_angstrom": 1.806}}, "largest_force_left_ev_angstrom": 0.015, "structure_from_learned_potential": {"lattice_angstrom": [[12.082, 0.0, 0.0], [0.0, 12.082, 0.0], [0.0, 0.0, 12.082]], "sites_fractional": [["O", 0.0061, 0.7113, 0.6868], ["O", 0.3686, 0.3584, 0.3353], ["O", 0.7326, 0.247, 0.7788], ["O", 0.4651, 0.8669, 0.9485], ["O", 0.8969, 0.7216, 0.0577], ["O", 0.5308, 0.4467, 0.011], ["O", 0.013, 0.1321, 0.425], ["Ti", 0.8591, 0.5929, 0.3228], ["O", 0.8061, 0.5634, 0.1846], ["O", 0.7299, 0.3844, 0.9593], ["O", 0.2213, 0.8635, 0.2058], ["O", 0.7829, 0.123, 0.9443], ["O", 0.7599, 0.5278, 0.4112], ["O", 0.6106, 0.1618, 0.5525], ["Si", 0.3787, 0.7724, 0.6994], ["O", 0.3072, 0.7056, 0.6078], ["Si", 0.3345, 0.229, 0.35], ["Si", 0.4779, 0.1616, 0.5525], ["O", 0.0668, 0.8561, 0.0524], ["O", 0.4366, 0.0497, 0.6127], ["O", 0.3525, 0.3366, 0.8259], ["Ti", 0.1254, 0.8054, 0.306], ["Ti", 0.2567, 0.3447, 0.9408], ["Si", 0.7051, 0.9136, 0.7247], ["Si", 0.6233, 0.354, 0.0342], ["O", 0.998, 0.5426, 0.8218], ["Si", 0.4682, 0.9999, 0.9503], ["O", 0.9899, 0.5071, 0.5977], ["O", 0.7242, 0.2032, 0.3764], ["Si", 0.779, 0.3572, 0.8383], ["Si", 0.2268, 0.4569, 0.6255], ["Si", 0.9534, 0.0076, 0.3991], ["O", 0.4077, 0.057, 0.0559], ["O", 0.2158, 0.2254, 0.4126], ["O", 0.6919, 0.0393, 0.763], ["O", 0.9948, 0.5493, 0.3821], ["Si", 0.3566, 0.0284, 0.7177], ["O", 0.6587, 0.8312, 0.8208], ["O", 0.8364, 0.8803, 0.7117], ["O", 0.427, 0.1708, 0.4284], ["Ti", 0.0194, 0.2677, 0.9375], ["O", 0.0303, 0.344, 0.4419], ["Si", 0.3021, 0.1218, 0.1062], ["O", 0.1805, 0.4837, 0.502], ["O", 0.6929, 0.114, 0.1455], ["Si", 0.6671, 0.121, 0.0148], ["O", 0.626, 0.5358, 0.5861], ["O", 0.0509, 0.1762, 0.6414], ["O", 0.8288, 0.9402, 0.3977], ["Si", 0.7228, 0.2208, 0.5092], ["Si", 0.0274, 0.7311, 0.082], ["O", 0.4164, 0.0507, 0.8368], ["Si", 0.0273, 0.5269, 0.9503], ["Si", 0.0463, 0.4721, 0.4776], ["O", 0.1944, 0.3299, 0.6606], ["O", 0.712, 0.3524, 0.5305], ["O", 0.7222, 0.6322, 0.9837], ["O", 0.5444, 0.3986, 0.7418], ["Si", 0.1904, 0.9016, 0.0812], ["O", 0.4279, 0.2593, 0.629], ["O", 0.4471, 0.5184, 0.2176], ["Si", 0.8806, 0.7604, 0.668], ["Si", 0.4419, 0.471, 0.3436], ["O", 0.5898, 0.6011, 0.791], ["O", 0.0017, 0.1797, 0.0558], ["O", 0.7512, 0.4578, 0.7558], ["O", 0.8696, 0.2597, 0.1981], ["Si", 0.1592, 0.2094, 0.7083], ["Si", 0.9359, 0.1073, 0.6218], ["O", 0.6625, 0.7841, 0.4545], ["O", 0.9507, 0.9981, 0.5485], ["O", 0.394, 0.5721, 0.4172], ["O", 0.0957, 0.4061, 0.9662], ["O", 0.1997, 0.036, 0.084], ["Ti", 0.3484, 0.7077, 0.4641], ["O", 0.0884, 0.6333, 0.0061], ["O", 0.2636, 0.8385, 0.9885], ["Si", 0.0391, 0.5808, 0.7006], ["O", 0.1701, 0.5483, 0.7064], ["Ti", 0.7297, 0.2316, 0.2311], ["O", 0.0471, 0.9104, 0.3727], ["O", 0.3265, 0.1627, 0.2318], ["Ti", 0.6962, 0.6889, 0.8446], ["O", 0.2753, 0.2322, 0.0329], ["O", 0.1345, 0.2315, 0.8434], ["O", 0.9103, 0.5101, 0.0111], ["O", 0.6374, 0.9129, 0.609], ["O", 0.8334, 0.7369, 0.3305], ["Si", 0.3722, 0.7721, 0.9468], ["O", 0.5893, 0.2303, 0.9931], ["O", 0.8595, 0.7601, 0.5373], ["Si", 0.6639, 0.4648, 0.478], ["O", 0.0767, 0.2358, 0.2491], ["Si", 0.8276, 0.6055, 0.0604], ["O", 0.4082, 0.6723, 0.0278], ["O", 0.5614, 0.4387, 0.3957], ["O", 0.9005, 0.0981, 0.7557], ["O", 0.4552, 0.8186, 0.4608], ["O", 0.0501, 0.7096, 0.2126], ["O", 0.3591, 0.4619, 0.6439], ["O", 0.3025, 0.4594, 0.0202], ["Si", 0.6287, 0.4984, 0.7147], ["Si", 0.7938, 0.8156, 0.4326], ["Si", 0.7809, 0.1253, 0.8088], ["Si", 0.9724, 0.1708, 0.1913], ["O", 0.5059, 0.7631, 0.6525], ["Si", 0.5648, 0.8205, 0.5417], ["O", 0.2208, 0.738, 0.3977], ["O", 0.8327, 0.179, 0.5705], ["O", 0.9407, 0.0568, 0.2533], ["O", 0.8049, 0.6761, 0.7435], ["O", 0.5979, 0.0191, 0.9684], ["O", 0.6517, 0.3447, 0.1653], ["Ti", 0.4243, 0.5305, 0.0723], ["Si", 0.4208, 0.3625, 0.7116], ["O", 0.3627, 0.7216, 0.8226], ["O", 0.3287, 0.898, 0.7091], ["Si", 0.0844, 0.2351, 0.3842], ["O", 0.9096, 0.3261, 0.8599], ["O", 0.2501, 0.1109, 0.7072]]}, "structure_after_r2scan": {"lattice_angstrom": [[12.301, 0.37, -0.075], [0.37, 12.114, 0.062], [-0.075, 0.062, 11.923]], "sites_fractional": [["O", 0.9965, 0.7081, 0.6811], ["O", 0.3591, 0.359, 0.3356], ["O", 0.7414, 0.2464, 0.7821], ["O", 0.4732, 0.8662, 0.9675], ["O", 0.9091, 0.7219, 0.0713], ["O", 0.5349, 0.45, 0.0052], ["O", 0.0268, 0.1219, 0.424], ["Ti", 0.8346, 0.5934, 0.3248], ["O", 0.7982, 0.5657, 0.1808], ["O", 0.7364, 0.381, 0.9654], ["O", 0.2325, 0.8579, 0.207], ["O", 0.7837, 0.1095, 0.9451], ["O", 0.729, 0.5378, 0.408], ["O", 0.6138, 0.1692, 0.552], ["Si", 0.3964, 0.7748, 0.7003], ["O", 0.3275, 0.7015, 0.6155], ["Si", 0.3302, 0.2306, 0.3539], ["Si", 0.4838, 0.1652, 0.5574], ["O", 0.0759, 0.8537, 0.0555], ["O", 0.4475, 0.0535, 0.6172], ["O", 0.3462, 0.3418, 0.828], ["Ti", 0.1365, 0.8037, 0.3057], ["Ti", 0.2597, 0.3517, 0.9492], ["Si", 0.7015, 0.9195, 0.7186], ["Si", 0.6277, 0.3534, 0.033], ["O", 0.9896, 0.5463, 0.8234], ["Si", 0.4716, 0.999, 0.9583], ["O", 0.9782, 0.5021, 0.5996], ["O", 0.7299, 0.2012, 0.3779], ["Si", 0.7816, 0.3559, 0.841], ["Si", 0.2132, 0.4487, 0.6204], ["Si", 0.9555, 0.0081, 0.3948], ["O", 0.4086, 0.0594, 0.0617], ["O", 0.2133, 0.2282, 0.4148], ["O", 0.6943, 0.0455, 0.7572], ["O", 0.9689, 0.5401, 0.3807], ["Si", 0.364, 0.029, 0.7168], ["O", 0.6591, 0.839, 0.8168], ["O", 0.8298, 0.8793, 0.7008], ["O", 0.4263, 0.1747, 0.4341], ["Ti", 0.0258, 0.2704, 0.9375], ["O", 0.02, 0.3359, 0.4459], ["Si", 0.2993, 0.12, 0.1107], ["O", 0.1618, 0.4776, 0.4963], ["O", 0.6977, 0.1115, 0.1463], ["Si", 0.6694, 0.1175, 0.014], ["O", 0.609, 0.5336, 0.5892], ["O", 0.0493, 0.1662, 0.6426], ["O", 0.8322, 0.9453, 0.3887], ["Si", 0.7242, 0.2229, 0.5108], ["Si", 0.0392, 0.7293, 0.0852], ["O", 0.4173, 0.0453, 0.8407], ["Si", 0.0314, 0.5293, 0.9506], ["Si", 0.0299, 0.4645, 0.4771], ["O", 0.1835, 0.3239, 0.6578], ["O", 0.7166, 0.3549, 0.5307], ["O", 0.7437, 0.6435, 0.9728], ["O", 0.5306, 0.4109, 0.7507], ["Si", 0.1958, 0.9008, 0.0824], ["O", 0.4354, 0.2601, 0.6394], ["O", 0.4518, 0.5092, 0.22], ["Si", 0.8728, 0.7589, 0.6554], ["Si", 0.4354, 0.4634, 0.3469], ["O", 0.5887, 0.6078, 0.7976], ["O", 0.0035, 0.1802, 0.0539], ["O", 0.7404, 0.456, 0.7584], ["O", 0.8655, 0.267, 0.1904], ["Si", 0.1554, 0.2034, 0.7062], ["Si", 0.9379, 0.1011, 0.623], ["O", 0.6632, 0.8024, 0.4436], ["O", 0.9512, 0.9952, 0.5439], ["O", 0.3882, 0.5687, 0.4168], ["O", 0.1036, 0.4075, 0.9595], ["O", 0.2027, 0.035, 0.089], ["Ti", 0.356, 0.7078, 0.468], ["O", 0.0937, 0.6328, 0.0008], ["O", 0.2695, 0.8457, 0.9837], ["Si", 0.0289, 0.5769, 0.6989], ["O", 0.1586, 0.5419, 0.7035], ["Ti", 0.7337, 0.2277, 0.2303], ["O", 0.0457, 0.9067, 0.3626], ["O", 0.323, 0.1611, 0.2373], ["Ti", 0.6976, 0.6934, 0.8343], ["O", 0.2662, 0.2315, 0.0362], ["O", 0.1302, 0.2211, 0.8417], ["O", 0.9243, 0.5116, 0.0223], ["O", 0.6302, 0.9216, 0.6038], ["O", 0.823, 0.7406, 0.3158], ["Si", 0.3823, 0.7773, 0.9535], ["O", 0.5964, 0.2329, 0.9874], ["O", 0.8586, 0.7601, 0.5221], ["Si", 0.6511, 0.4636, 0.4808], ["O", 0.0709, 0.2371, 0.2495], ["Si", 0.8389, 0.6119, 0.0627], ["O", 0.4082, 0.674, 0.0379], ["O", 0.5507, 0.4228, 0.4056], ["O", 0.9029, 0.0862, 0.7566], ["O", 0.4558, 0.8182, 0.4578], ["O", 0.0749, 0.7024, 0.2141], ["O", 0.3431, 0.4543, 0.6359], ["O", 0.3069, 0.4593, 0.0309], ["Si", 0.6171, 0.5012, 0.7213], ["Si", 0.7924, 0.8242, 0.4185], ["Si", 0.7852, 0.1199, 0.8089], ["Si", 0.9701, 0.1772, 0.1893], ["O", 0.5204, 0.7655, 0.6493], ["Si", 0.5667, 0.8275, 0.5351], ["O", 0.2238, 0.7438, 0.4136], ["O", 0.8343, 0.1778, 0.573], ["O", 0.9363, 0.0666, 0.2537], ["O", 0.7941, 0.6756, 0.7215], ["O", 0.5978, 0.0206, 0.9718], ["O", 0.6484, 0.3412, 0.1673], ["Ti", 0.4277, 0.5293, 0.0741], ["Si", 0.4152, 0.3667, 0.7149], ["O", 0.385, 0.7295, 0.8274], ["O", 0.3413, 0.9004, 0.7015], ["Si", 0.0833, 0.2304, 0.3861], ["O", 0.9134, 0.3302, 0.8588], ["O", 0.2548, 0.1102, 0.7018]]}, "run_times": ["r²SCAN and HSE06 on the channel's crystal in our DFT code (8 atoms): 44 s on 16 vCPUs (Intel Xeon).", "melt, quench and vibrations of the glass with PET-MAD, 6 runs (120 atoms): 1,881 to 2,859 s each on 4 vCPUs (AMD EPYC).", "r²SCAN relaxation of the glass in our DFT code, 6 runs (120 atoms): 203 to 392 s each on 16 vCPUs (AMD EPYC).", "levels of the glass in our DFT code, once with HSE06 and twice with dielectric-dependent PBE0, 6 runs (120 atoms): 291 to 526 s each on 16 vCPUs (AMD EPYC, Intel Xeon).", "melt and quench of the insulator on the channel with PET-MAD, 10 runs (239 atoms): 652 to 1,787 s each on 16 vCPUs (AMD EPYC, Intel Xeon).", "r²SCAN relaxation of the stack in our DFT code, 10 runs (239 atoms): 245 to 941 s each on 16 vCPUs (AMD EPYC, Intel Xeon)."]}